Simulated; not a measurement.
{"material": "amorphous SiO₂/largely crystalline HfO₂ with an oxide layer of 50% Al and 50% W", "family": "dipole layers between amorphous silica and largely crystalline hafnia", "design": {"dopant": "Al", "codopant": "W", "share": 50}, "added_cations_1e14_per_cm2": {"Al": 3.63, "W": 3.63}, "method": "Learned potentials made this structure. NEP89 quenched the two films, and PET-MAD relaxed them, and then, with every mass set to 25 u, melted the middle of the stack at 5000 K, held it at 3200 K for 4.5 ps, cooled it to 1400 K in 9 ps and then to 100 K, and relaxed it. r²SCAN at 500 eV (PAW, Γ point, dipole correction) then relaxed it for up to 12 steps, towards 0.12 eV/Å. Atoms tagged 0 stayed where the potentials put them, and those tagged 2 moved as one body. The undoped stacks' and crystalline oxides' values were calculated beforehand in the DFT code, with the same PAW files. A threshold shift is the vacuum step of a blank, which is the same stack with a layer of HfO₂, less this stack's.", "check_against_measurements": "This method missed its check: for six elements, differences between mean shifts were 0.32 V off, where 0.25 was allowed and predicting no change gives 0.44. That supports a large change's direction, and not its size. The other quantities are unchecked. Measured with Al alone, in other stacks: +40 mV for each 10¹⁴/cm² (Suarez-Segovia et al., IEEE Electron Device Letters), and +0.12 V for 0.56 nm of its oxide (Zheng et al., IEEE Transactions on Electron Devices, 2022). No measured shift was compared for W.", "limits": "There is no silicon channel, gate metal or fixed charge, and the layer was put at the interface by hand. The potentials have no explicit long-range electrostatics. PET-MAD's energies favour large dipoles more than r²SCAN's do, so it probably exaggerates differences between layers. The slab's free faces can set its gap. The melt's height is fixed by an assumed volume for each oxide, which the added thickness mostly repeats.", "note": "This is one small glass. Its step scatters from glass to glass by 0.6 to 1.2 V, depending on the layer, so only the mean of many is a prediction. A state's shares are as the DFT code divides it among the atoms, and another division would give other shares.", "zero_of_the_shifts": "The blank only adds HfO₂ to HfO₂, which should shift nothing, yet its vacuum step lies 0.26 ± 0.05 V from that of the stack with no layer, for an unknown cause. So the zero of these shifts is unsure by about that much, and those from the blank were mostly more negative than the measured ones.", "threshold_shift_of_all_cells_V": {"mean": 0.095, "standard_error": 0.073, "cells": 124, "mean_from_the_stack_with_no_layer": 0.362}, "r2SCAN": {"vacuum_step_hafnia_less_silica_eV": -0.803, "slab_gap_eV": 3.19, "highest_filled_state_shares": {"O": 0.95, "Si": 0.0, "Hf": 0.05, "W": 0.0, "Al": 0.0}, "lowest_empty_state_shares": {"O": 0.38, "Si": 0.03, "Hf": 0.0, "W": 0.58, "Al": 0.01}, "threshold_shift_V": -0.841, "largest_force_left_eV_per_angstrom": 0.073, "dopants": {"Al": {"effective_coordination_number": 3.73, "oxygen_bond_angstrom": 1.781, "share_of_its_oxygens_on_Si": 0.33, "share_of_its_oxygens_on_Hf": 0.6}, "W": {"effective_coordination_number": 4.12, "oxygen_bond_angstrom": 1.806, "share_of_its_oxygens_on_Si": 0.22, "share_of_its_oxygens_on_Hf": 0.56}}, "Si_O_Si_bridges": 43, "oxygens_on_one_Si": 10, "O_O_bonds": 0}, "structure_from_the_learned_potentials": {"cell_angstrom": [10.5, 10.5, 30.0], "elements": "O O O O O O Si Si Si O O O Si O Si Si Si Si O O O O O Si O O O Si O O Si O O O Si O O O Si O O Si O O O O O Si Si O Si O O O O O Si O O Si O Si O Si Si Si O O Si O O O O Hf Hf O Hf Hf O O Hf O O O Hf O O O O O O O Hf O Hf O O O O O Hf Hf O O O Hf Hf Hf O Hf O Hf O O O Hf O Hf O O O O O Hf O O O O O Hf O O Hf O Hf O O O Hf O O Hf Hf O O W O O Al O O W Al O O O O O O O O O Al W Al O O O W O", "tags": "11001100000011010001100001110101101101101100000100001011100001010101011112222112122221212122212121222122211211112112121221211112221211111111221211111111111111111111111111", "positions_angstrom": [[0.683, 4.931, 12.185], [2.898, 5.524, 10.776], [2.245, 6.961, 6.187], [9.739, 0.756, 5.4], [0.985, 1.005, 11.398], [7.04, 10.046, 10.366], [4.377, 3.445, 6.968], [8.325, 4.834, 6.748], [2.793, 5.748, 7.115], [3.972, 4.904, 6.336], [1.731, 2.239, 9.038], [9.006, 8.667, 5.728], [3.321, 0.243, 14.248], [3.763, 9.578, 13.142], [6.05, 4.673, 8.976], [7.851, 10.485, 11.713], [5.438, 9.182, 6.804], [8.047, 7.608, 6.525], [8.058, 1.578, 7.171], [2.434, 3.081, 11.354], [3.7, 7.932, 10.855], [2.16, 9.079, 7.937], [0.265, 2.458, 6.977], [9.608, 6.411, 8.759], [4.755, 3.789, 8.528], [7.066, 9.746, 12.949], [3.041, 7.14, 13.276], [0.426, 9.986, 11.477], [3.973, 8.956, 6.129], [7.899, 8.36, 15.087], [6.451, 1.424, 7.048], [7.94, 1.63, 11.56], [5.681, 2.804, 11.955], [10.213, 9.863, 7.607], [9.857, 4.607, 11.277], [10.311, 3.236, 10.532], [1.187, 9.284, 5.53], [5.424, 5.969, 9.781], [7.153, 3.03, 11.382], [9.506, 5.06, 7.861], [9.528, 5.862, 10.302], [2.298, 4.625, 11.969], [5.422, 9.258, 8.447], [1.712, 4.614, 7.587], [3.032, 2.526, 6.854], [6.487, 8.022, 6.398], [5.645, 2.652, 6.336], [3.871, 6.536, 9.96], [9.346, 2.083, 6.311], [3.34, 6.514, 8.428], [2.411, 8.58, 6.401], [6.914, 4.845, 7.595], [4.425, 0.422, 15.418], [8.411, 7.38, 8.134], [0.404, 9.504, 9.975], [9.386, 9.983, 11.947], [1.188, 2.345, 10.55], [0.404, 7.352, 8.53], [8.251, 6.157, 5.811], [1.647, 2.975, 7.609], [6.047, 0.08, 6.245], [3.002, 8.447, 12.301], [5.942, 1.275, 8.581], [7.093, 8.258, 13.618], [10.173, 9.781, 5.986], [5.678, 10.486, 9.551], [8.738, 3.546, 5.827], [4.566, 0.532, 10.613], [0.667, 8.96, 8.551], [7.043, 3.814, 9.965], [1.45, 8.958, 12.186], [3.405, 1.538, 13.283], [9.185, 9.477, 20.81], [2.13, 4.519, 23.068], [9.127, 4.513, 23.074], [0.378, 0.378, 22.776], [0.383, 7.102, 24.169], [6.504, 4.634, 16.59], [5.723, 4.024, 20.908], [7.381, 5.628, 22.789], [7.059, 8.616, 20.45], [7.381, 0.379, 22.783], [5.632, 5.959, 24.6], [0.362, 3.099, 22.585], [3.879, 1.85, 24.169], [6.808, 1.049, 16.469], [2.128, 0.71, 24.586], [5.776, 6.267, 17.688], [5.626, 3.147, 24.553], [3.962, 4.998, 19.277], [2.138, 8.402, 24.532], [3.897, 8.352, 22.58], [0.374, 1.851, 24.168], [8.359, 4.246, 12.106], [3.888, 7.105, 24.168], [0.437, 10.011, 18.804], [9.134, 8.4, 24.546], [2.133, 3.192, 18.895], [2.134, 5.963, 24.592], [2.121, 3.149, 24.535], [5.633, 9.764, 23.064], [0.653, 3.042, 20.441], [9.13, 0.704, 24.594], [3.882, 0.379, 22.774], [5.638, 8.401, 24.544], [7.652, 3.005, 20.367], [9.296, 5.908, 19.368], [5.632, 4.514, 23.076], [5.069, 8.414, 16.353], [3.711, 3.24, 20.394], [2.074, 4.476, 20.995], [4.778, 1.271, 17.145], [5.624, 0.704, 24.592], [7.596, 9.231, 18.721], [0.249, 7.2, 19.708], [7.377, 1.851, 24.176], [4.707, 5.507, 15.416], [9.129, 9.764, 23.067], [2.954, 7.165, 17.85], [9.136, 5.957, 24.598], [3.887, 3.1, 22.587], [3.235, 4.669, 13.266], [3.885, 5.626, 22.784], [3.691, 0.085, 20.344], [8.902, 6.515, 17.417], [4.131, 9.713, 18.476], [7.353, 4.445, 18.871], [9.12, 3.148, 24.552], [7.375, 3.097, 22.591], [2.131, 9.768, 23.06], [2.087, 9.471, 20.878], [0.379, 5.625, 22.783], [5.883, 5.67, 19.625], [2.337, 1.699, 20.853], [8.92, 0.192, 19.069], [9.171, 4.383, 20.926], [4.491, 1.697, 19.34], [7.61, 6.683, 20.271], [0.94, 0.127, 16.752], [5.303, 7.655, 19.72], [0.377, 8.35, 22.583], [7.385, 7.104, 24.175], [2.06, 5.338, 18.546], [7.387, 8.349, 22.586], [0.273, 2.061, 16.618], [9.32, 7.486, 15.916], [0.175, 4.543, 18.934], [8.652, 1.638, 14.43], [0.476, 8.88, 20.311], [7.887, 7.126, 12.785], [9.544, 1.899, 20.157], [4.555, 7.951, 17.906], [4.277, 1.77, 11.834], [2.029, 4.569, 16.802], [7.351, 5.194, 14.916], [7.29, 1.424, 19.328], [0.121, 8.632, 16.286], [1.884, 10.434, 14.975], [2.649, 1.326, 17.172], [5.591, 7.633, 13.854], [9.993, 6.417, 14.782], [5.208, 3.159, 16.823], [1.748, 2.878, 17.158], [4.511, 6.051, 13.783], [7.503, 5.493, 13.231], [8.184, 3.394, 16.666], [5.544, 9.924, 20.976], [9.271, 0.246, 17.022], [8.433, 1.699, 16.124], [5.779, 5.325, 12.722]]}, "structure_after_r2SCAN": {"cell_angstrom": [10.5, 10.5, 30.0], "elements": "O O O O O O Si Si Si O O O Si O Si Si Si Si O O O O O Si O O O Si O O Si O O O Si O O O Si O O Si O O O O O Si Si O Si O O O O O Si O O Si O Si O Si Si Si O O Si O O O O Hf Hf O Hf Hf O O Hf O O O Hf O O O O O O O Hf O Hf O O O O O Hf Hf O O O Hf Hf Hf O Hf O Hf O O O Hf O Hf O O O O O Hf O O O O O Hf O O Hf O Hf O O O Hf O O Hf Hf O O W O O Al O O W Al O O O O O O O O O Al W Al O O O W O", "tags": "11001100000011010001100001110101101101101100000100001011100001010101011112222112122221212122212121222122211211112112121221211112221211111111221211111111111111111111111111", "positions_angstrom": [[0.75, 4.941, 12.172], [2.934, 5.549, 10.763], [2.245, 6.961, 6.187], [9.739, 0.756, 5.4], [1.05, 1.026, 11.401], [7.116, 10.064, 10.303], [4.377, 3.445, 6.968], [8.325, 4.834, 6.748], [2.793, 5.748, 7.115], [3.972, 4.904, 6.336], [1.731, 2.239, 9.038], [9.006, 8.667, 5.728], [3.575, 0.273, 14.144], [3.961, 9.626, 13.007], [6.05, 4.673, 8.976], [7.93, 10.521, 11.647], [5.438, 9.182, 6.804], [8.047, 7.608, 6.525], [8.058, 1.578, 7.171], [2.496, 3.111, 11.325], [3.757, 7.949, 10.82], [2.16, 9.079, 7.937], [0.265, 2.458, 6.977], [9.608, 6.411, 8.759], [4.755, 3.789, 8.528], [7.126, 9.821, 12.88], [3.165, 7.215, 13.285], [0.505, 10.006, 11.476], [3.973, 8.956, 6.129], [8.121, 8.436, 14.907], [6.451, 1.424, 7.048], [8.027, 1.66, 11.474], [5.771, 2.809, 11.933], [10.213, 9.863, 7.607], [9.932, 4.616, 11.264], [10.368, 3.253, 10.513], [1.187, 9.284, 5.53], [5.446, 5.982, 9.757], [7.231, 3.054, 11.346], [9.506, 5.06, 7.861], [9.574, 5.866, 10.297], [2.364, 4.643, 11.96], [5.422, 9.258, 8.447], [1.712, 4.614, 7.587], [3.032, 2.526, 6.854], [6.487, 8.022, 6.398], [5.645, 2.652, 6.336], [3.901, 6.554, 9.943], [9.346, 2.083, 6.311], [3.34, 6.514, 8.428], [2.411, 8.58, 6.401], [6.914, 4.845, 7.595], [4.76, 0.511, 15.21], [8.411, 7.38, 8.134], [0.473, 9.521, 9.974], [9.454, 9.999, 11.91], [1.24, 2.363, 10.558], [0.404, 7.352, 8.53], [8.251, 6.157, 5.811], [1.647, 2.975, 7.609], [6.047, 0.08, 6.245], [3.107, 8.49, 12.274], [5.942, 1.275, 8.581], [7.221, 8.32, 13.506], [10.173, 9.781, 5.986], [5.718, 10.479, 9.54], [8.738, 3.546, 5.827], [4.615, 0.532, 10.594], [0.667, 8.96, 8.551], [7.077, 3.834, 9.936], [1.553, 9.006, 12.187], [3.483, 1.585, 13.208], [9.54, 9.662, 20.584], [2.505, 4.713, 22.806], [9.502, 4.707, 22.812], [0.753, 0.572, 22.515], [0.758, 7.296, 23.908], [6.841, 4.735, 16.437], [6.101, 4.203, 20.657], [7.756, 5.822, 22.528], [7.417, 8.772, 20.203], [7.756, 0.573, 22.521], [6.007, 6.153, 24.339], [0.737, 3.293, 22.324], [4.254, 2.044, 23.907], [7.168, 1.115, 16.133], [2.503, 0.904, 24.324], [6.111, 6.445, 17.46], [6.002, 3.341, 24.292], [4.345, 5.142, 19.014], [2.513, 8.596, 24.271], [4.272, 8.546, 22.319], [0.749, 2.045, 23.906], [8.428, 4.263, 12.052], [4.263, 7.299, 23.907], [0.797, 10.174, 18.625], [9.508, 8.594, 24.284], [2.515, 3.335, 18.642], [2.509, 6.157, 24.33], [2.496, 3.343, 24.274], [6.008, 9.958, 22.803], [1.035, 3.198, 20.193], [9.504, 0.898, 24.332], [4.257, 0.573, 22.513], [6.013, 8.595, 24.282], [8.022, 3.19, 20.102], [9.679, 6.079, 19.129], [6.008, 4.708, 22.815], [5.397, 8.604, 16.132], [4.087, 3.406, 20.139], [2.44, 4.646, 20.729], [5.161, 1.344, 16.94], [5.999, 0.898, 24.33], [7.935, 9.448, 18.497], [0.577, 7.394, 19.492], [7.752, 2.045, 23.914], [4.926, 5.543, 15.324], [9.504, 9.958, 22.805], [3.283, 7.33, 17.598], [9.511, 6.151, 24.336], [4.262, 3.294, 22.326], [3.336, 4.715, 13.226], [4.26, 5.82, 22.522], [4.066, 0.245, 20.108], [9.212, 6.61, 17.18], [4.501, 9.86, 18.253], [7.682, 4.616, 18.594], [9.495, 3.342, 24.29], [7.75, 3.291, 22.329], [2.506, 9.962, 22.799], [2.454, 9.645, 20.635], [0.754, 5.819, 22.522], [6.246, 5.849, 19.396], [2.702, 1.872, 20.611], [9.279, 0.382, 18.854], [9.519, 4.571, 20.658], [4.881, 1.848, 19.127], [7.977, 6.853, 20.005], [1.274, 0.238, 16.625], [5.649, 7.82, 19.496], [0.752, 8.544, 22.322], [7.76, 7.298, 23.914], [2.443, 5.469, 18.271], [7.762, 8.543, 22.324], [0.653, 2.182, 16.406], [9.596, 7.604, 15.691], [0.556, 4.715, 18.682], [9.087, 1.722, 14.171], [0.827, 9.043, 20.146], [7.977, 7.218, 12.591], [9.892, 2.068, 19.978], [4.903, 8.084, 17.668], [4.366, 1.795, 11.779], [2.416, 4.681, 16.54], [7.618, 5.366, 14.768], [7.688, 1.678, 18.946], [0.361, 8.756, 16.125], [2.192, 10.381, 14.896], [3.026, 1.432, 16.97], [5.741, 7.653, 13.758], [10.306, 6.582, 14.535], [5.586, 3.232, 16.631], [2.139, 2.99, 16.907], [4.638, 6.089, 13.71], [7.596, 5.599, 13.079], [8.507, 3.485, 16.395], [5.934, 10.11, 20.721], [9.619, 0.392, 16.822], [8.787, 1.798, 15.861], [5.882, 5.349, 12.625]]}, "run_times": ["melt and quench of 2 cells with the learned potential PET-MAD, 64 runs (170 atoms): 2,884 to 5,459 s each on 4 vCPUs (AMD EPYC).", "r²SCAN relaxation, 127 runs (170 atoms): 126 to 1,342 s each on 16 vCPUs (AMD EPYC, Intel Xeon).", "HSE06 single point, 4 runs (170 atoms): 478 to 1,537 s each on 16 vCPUs (AMD EPYC, Intel Xeon)."]}